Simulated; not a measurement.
{"formula": "MgFe2O2(BO3)", "space_group": "Pbam", "property": "band gap and magnetic moments under pressure", "method": {"name": "r²SCAN+U (U = 2.5 eV on Fe), from cells of slightly less and more volume with the shape and atoms relaxed, at 0 K", "program": "dft", "known_error": "In our tests of r²SCAN on nine mostly stiff crystals without moments, the gap's dE/d ln V was on average 1.0 eV from the measured one and its dE/dP 7 meV per GPa, though a soft crystal's error per GPa can be many times that, and those tests say nothing of a magnet's slopes."}, "notes": ["The remaining notes are on the crystal's structure and ground state.", "In our tests on oxides, the gap in r²SCAN with a U missed measured ones by 0.5 eV on average, and was about as often too wide as too narrow.", "r²SCAN+U can choose the wrong magnetic order, or give one to a crystal that really has none."], "caution": "Some of these results are doubtful; see the notes after them.", "values": {"gap_slope_with_pressure_meV_per_GPa": -4.0, "gap_slope_with_log_volume_eV": 0.68, "least_direct_gap_slope_with_log_volume_eV": 0.68, "log_moment_slope_with_log_volume": 0.08, "hydrostatic_bulk_modulus_GPa": 171}, "structure": {"cell": {"a": 9.336, "b": 12.322, "c": 3.058}, "sites": [["Mg", "4g", 0.0013, 0.2769, 0], ["Fe", "2a", 0, 0, 0], ["Fe", "2d", 0, 0.5, 0.5], ["Fe", "4h", 0.2435, 0.8886, 0.5], ["B", "4h", 0.2327, 0.1427, 0.5], ["O", "4g", 0.1101, 0.8596, 0], ["O", "4g", 0.1149, 0.4203, 0], ["O", "4h", 0.1198, 0.6479, 0.5], ["O", "4h", 0.1523, 0.2373, 0.5], ["O", "4h", 0.1618, 0.0449, 0.5]], "relaxed_in": "r²SCAN+U (U = 2.5 eV on Fe)", "starting_structure": "a calculated one from the Materials Project"}, "ground_state": {"method": "r²SCAN+U", "program": "dft", "energy_above_hull_meV_per_atom": 0, "band_gap_eV": 1.28, "magnetic_order": "antiferromagnetic"}, "notes_on_the_results": {"notes": ["With 2% less and more volume (steps of 0.02 in ln V), and the shape and atoms relaxed, in the same magnetic order, the pressure changes by +3.58 and −3.28 GPa, which is a bulk modulus of 171 GPa. Each 1% of volume changes a by 0.30%, b by 0.26% and c by 0.43%.", "The r²SCAN+U gap changes by −12 meV when squeezed and by +15 meV when stretched, so dE/d ln V is 0.68 eV and dE/dP is −4.0 meV per GPa.", "The gap stays direct, so the least direct gap has nearly the same slope.", "The integral of the spin density's size, which is 0.94 μB per atom, changes by −0.16% when squeezed and by +0.15% when stretched, so d ln m/d ln V is 0.08.", "A slope of under 1 eV in the volume is within the method's error, so even its sign is unsure.", "The remaining notes are on the crystal's structure and ground state.", "In its magnetic order, a distortion shifts atoms by up to 0.02 Å, which is averaged out in the structure that is given."]}, "run_times": {"this_property": ["r²SCAN+U relaxation in a fixed cell, 6 runs (72 atoms, 60 k-points, spin-polarised): from 3.8 min (5 steps) to 12 min (6 steps) on 16 vCPUs, summing to 45 min.", "r²SCAN+U single point with band energies, 3 runs (72 atoms, 60 k-points, spin-polarised): from 2.2 min (bands at 27 k-points) to 6.9 min (bands at 68 k-points) on 16 vCPUs (Intel Xeon), summing to 13 min.", "Together these used 16 vCPU-hours."]}}